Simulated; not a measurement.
{"formula": "NdTa7O19", "space_group": "P-6c2", "property": "dielectric response", "method": {"name": "r²SCAN perturbation theory, at 0 K", "program": "our DFT code", "known_error": "In our tests against measurements, in r²SCAN, electronic permittivities over 5, in transition metals' compounds, were typically 16% too high (12 crystals), and static ones from 20 to 40 were 16% off (20, mostly measured at room temperature); in oxides with 4f in the core, three electronic ones were within 7%."}, "notes": ["The indices and the reflectance, at normal incidence, hold well below the gap and above the vibrations, and the polarisability is by Clausius and Mossotti's relation. A single permittivity is a mean over directions, and the single index and the reflectance follow from the mean electronic permittivity. The principal indices are listed lowest first, and the birefringence is their spread.", "Tensors have x along a and y in the plane of a and b, and a Born tensor is that of the atom at its site's listed position, with a row for each direction of the field. An element's sites are numbered in the structure's order.", "The listed frequencies are harmonic, at Γ and transverse, with each degenerate set given once. Stability away from Γ wasn't calculated.", "The static permittivity is for a cell that keeps its shape, so it leaves out any part from a piezoelectric strain.", "The values leave out spin–orbit coupling.", "The remaining notes are on the crystal's structure and ground state.", "Nd is calculated as trivalent, with its 4f electrons held in the core, so their moment and levels are left out. Its PAW file is pslibrary's, regenerated with an added f projector that was set by agreement with VASP.", "The gap in r²SCAN is usually too narrow, but the 4f levels that are left out, above all Pr's and Tb's, can really lie inside a wide gap, and make the real one narrower still.", "With spin–orbit coupling a gap in r²SCAN is usually too narrow, so it needn't be nearer the real one than the gap without.", "The ground state's values with spin–orbit coupling are our DFT code's without it, plus the changes that VASP finds in r²SCAN, since our DFT code can't add it with our PAW files that hold 4f electrons in the core."], "caution": "The crystal's structure or ground state is in some doubt; see the notes after the results.", "structure": {"cell": {"a": 6.232, "c": 19.981}, "sites": [["Nd", "2a", 0, 0, 0], ["Ta", "2c", "1/3", "2/3", 0], ["Ta", "12l", 0.0266, 0.3345, 0.1561], ["O", "4g", 0, 0, 0.1319], ["O", "4h", "1/3", "2/3", 0.1677], ["O", "6k", 0.0431, 0.2896, 0.25], ["O", "12l", 0.0976, 0.3855, 0.057], ["O", "12l", 0.4205, 0.0874, 0.6536]], "relaxed_in": "r²SCAN", "starting_structure": "a measured one from the Crystallography Open Database"}, "values": {"static_permittivity": 38.2, "electronic_permittivity": 5.1, "ionic_permittivity": 33.1, "refractive_index": 2.26, "principal_refractive_indices": [2.235, 2.235, 2.303], "birefringence": 0.068, "reflectance_below_the_gap": 0.149, "electronic_polarisability_Å3_per_formula_unit": 46.3, "static_permittivity_tensor": [[32.4, 0, 0], [0, 32.4, 0], [0, 0, 49.7]], "electronic_permittivity_tensor": [[5.0, 0, 0], [0, 5.0, 0], [0, 0, 5.31]], "born_charges_e": [{"site": "Nd", "mean": 4.23, "tensor": [[3.97, 0, 0], [0, 3.97, 0], [0, 0, 4.76]]}, {"site": "Ta1", "mean": 7.33, "tensor": [[6.29, 0, 0], [0, 6.29, 0], [0, 0, 9.39]]}, {"site": "Ta2", "mean": 7.26, "tensor": [[6.74, 0.21, -0.56], [0.22, 7.5, -0.3], [0.11, -0.48, 7.53]]}, {"site": "O1", "mean": -2.83, "tensor": [[-3.3, 0.15, 0], [-0.15, -3.3, 0], [0, 0, -1.9]]}, {"site": "O2", "mean": -2.82, "tensor": [[-3.57, -0.3, 0], [0.3, -3.57, 0], [0, 0, -1.32]]}, {"site": "O3", "mean": -2.86, "tensor": [[-1.11, -0.08, 0], [0, -1.28, 0], [0, 0, -6.19]]}, {"site": "O4", "mean": -3.01, "tensor": [[-1.3, -0.31, 0.92], [-0.27, -3.07, 0.88], [0.92, 1.18, -4.66]]}, {"site": "O5", "mean": -2.86, "tensor": [[-4.38, 1.34, -0.11], [1.48, -3.13, -0.04], [0.06, -0.12, -1.07]]}], "infrared_active_frequencies_cm-1": [49, 95, 95, 152, 157, 157, 160, 173, 177, 190, 203, 220, 223, 234, 261, 268, 271, 298, 303, 313, 325, 334, 348, 352, 358, 408, 417, 435, 468, 492, 497, 532, 568, 618, 622, 669, 675, 875, 877, 938], "permittivity_that_each_adds": [0.06, 1.68, 1.19, 0.0, 0.21, 3.11, 2.17, 6.86, 1.74, 0.34, 0.17, 1.02, 0.52, 0.11, 0.8, 3.68, 4.27, 0.1, 0.16, 0.05, 0.04, 0.36, 0.32, 0.02, 0.2, 0.22, 0.91, 0.24, 0.02, 1.03, 0.07, 0.78, 0.33, 0.04, 0.0, 0.06, 0.0, 0.07, 0.01, 0.08], "other_optical_frequencies_cm-1": [42, 56, 83, 93, 94, 98, 125, 135, 155, 158, 162, 163, 165, 169, 186, 195, 196, 216, 220, 223, 226, 227, 234, 239, 243, 245, 278, 288, 308, 315, 319, 323, 342, 344, 351, 356, 389, 397, 409, 417, 424, 433, 441, 465, 467, 468, 476, 482, 491, 535, 575, 578, 579, 625, 628, 630, 648, 648, 698, 704, 771, 856, 857, 917, 919, 990], "highest_polar_longitudinal_frequency_cm-1": 990}, "ground_state": {"method": "r²SCAN", "program": "our DFT code", "energy_above_hull_meV_per_atom": 0, "magnetic_order_without_4f_moments": "none"}, "notes_on_the_results": {"notes": ["Of the 33.1 that the ions add to the mean permittivity, 6.86 comes from the vibration at 173 cm⁻¹ (kinetic energy 45% O, 35% Ta and 20% Nd), 4.27 from that at 271 cm⁻¹ (54% Ta and 45% O) and 3.68 from that at 268 cm⁻¹ (57% O and 43% Ta). The lowest vibration that adds 0.1 or more is at 95 cm⁻¹ (52% Ta and 40% Nd), and adds 1.68. The polar vibrations' mean frequency, weighted by what each adds and taken over inverse squares, is 180 cm⁻¹.", "The lowest optical vibration's kinetic energy is 83% Ta and 10% O, and the highest one's 96% O.", "The remaining notes are on the crystal's structure and ground state.", "Learned potentials relaxed some other structures of this formula and put them higher, and DFT didn't calculate them, so one may still be lower.", "The ground state's band edges weren't searched for again with spin–orbit coupling, so its gap with that may be too wide."]}, "run_times": {"this_property": ["Our DFT code, r²SCAN DFPT Γ-point phonons, permittivity and Born charges with their ground state (54 atoms, 32 k-points, 32-point k-mesh for the field's response in a reduced basis): 2.2 h on 16 vCPUs (Intel Xeon)."]}}